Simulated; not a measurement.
{"formula": "Sr2CaSiO", "space_group": "P4/mmm", "property": "Bader charges", "method": {"name": "r²SCAN, with Bader's analysis of the density", "program": "our DFT code", "known_error": "In our tests on over 100 crystals, our DFT code's and VASP's mean charges of an element differed by 0.01 e in the median, and by about 0.3 e at most, in perchlorates, where our DFT code's match a calculation with all the electrons."}, "notes": ["A Bader charge is not an oxidation state: in a salt it's usually smaller, and in an alloy it also counts how the atoms share the space.", "Our own script averages the atoms' charges, and gives any maximum of the density on a bond between two like atoms of a non-metal or metalloid to those atoms.", "Electrons between the atoms, as in an electride, count as an atom's unless the density has a maximum there."], "caution": "The crystal's structure or ground state is in some doubt; see the notes after the results.", "values": {"mean_charges_e": {"Sr": 1.34, "Ca": 1.37, "Si": -2.5, "O": -1.55}, "mean_basin_volumes_Å3": {"Sr": 19.4, "Ca": 15.3, "Si": 49.9, "O": 15.7}}, "structure": {"cell": {"a": 5.007, "c": 4.779}, "sites": [["Sr", "2e", 0, 0.5, 0.5], ["Ca", "1a", 0, 0, 0], ["Si", "1c", 0.5, 0.5, 0], ["O", "1b", 0, 0, 0.5]], "relaxed_in": "r²SCAN", "starting_structure": "a calculated one from the Alexandria database"}, "ground_state": {"method": "r²SCAN", "program": "our DFT code", "energy_above_hull_meV_per_atom": 60, "magnetic_order": "none"}, "notes_on_the_results": {"notes": ["The remaining notes are on the crystal's structure and ground state.", "The ground state's bands, in r²SCAN, touch or overlap only slightly, and that functional can close a real gap."]}, "run_times": {"this_property": ["Our DFT code, r²SCAN single point with Bader charges (5 atoms, 320 k-points): 11 s on 4 vCPUs (Intel Xeon)."]}}